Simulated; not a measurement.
{"formula": "BaOsCl6", "space_group": "R-3m", "property": "magnetic ground state among collinear orders", "method": {"name": "r²SCAN+rVV10", "program": "dft", "known_error": "On insulators without a U in our tests, it told rightly whether a magnet has a net moment or is an antiferromagnet in 124 of 135, missed measured ordered moments by 0.4 μB on average, and gave an order to 9 of 22 that really have none. Its competing phases and elements may have used any of our builds. Put on one zero, their energies agreed within 0.13 meV per atom in nine of ten, but about one magnetic run in fifty ended in another state."}, "notes": ["The moments are spins alone, and a site's is that within a sphere whose radius is about 0.4 of its atom's shortest bond. That holds only a third to three quarters of a 4d or 5d ion's spin.", "The values with spin–orbit coupling rest on a further run, with no atom moved and the spins started along c. All the others leave it out.", "Without a U, the gap in r²SCAN+rVV10 of a compound with moments on an open d shell can be several times too narrow.", "With spin–orbit coupling a gap in r²SCAN+rVV10 is usually too narrow, so it needn't be nearer the real one than the gap without.", "The magnetic orders were compared without spin–orbit coupling, which is strong on Os, and can change which is lowest."], "caution": "Some of these results are doubtful; see the notes after them.", "values": {"magnetic_order": "antiferromagnetic", "kind_of_order_is_decided_in_this_method": true, "net_moment_μB_per_formula_unit": 0.0, "site_moments_μB": {"Os": [1.15, -1.15], "Cl": [0.05, -0.05]}, "with_spin_orbit": {"sizes_of_spin_moments_μB": {"Os": 1.02}}, "without_it_on_the_same_k_points": {"sizes_of_spin_moments_μB": {"Os": 1.15}}, "list_of_orders": [{"order": "the ground state's order (spins opposed in all of the Os–Os pairs at 6.00 Å)", "energy_meV_per_magnetic_atom": -18.0}, {"order": "spins opposed in 2/3 of the Os–Os pairs at 6.00 Å", "energy_meV_per_magnetic_atom": -13.1}, {"order": "spins opposed in 1/3 of the Os–Os pairs at 6.00 Å", "energy_meV_per_magnetic_atom": -7.8}, {"order": "parallel spins", "energy_meV_per_magnetic_atom": 0}]}, "structure": {"cell": {"a": 9.256, "c": 8.154}, "sites": [["Ba", "3a", 0, 0, 0], ["Os", "3b", 0, 0, 0.5], ["Cl", "18h", 0.1171, 0.8829, 0.669]], "relaxed_in": "r²SCAN+rVV10", "starting_structure": "a calculated one, made by putting other elements into a structure from the Materials Project or the Crystallography Open Database and relaxing it with the learned potential PET-OMat"}, "ground_state": {"method": "r²SCAN+rVV10", "program": "dft", "energy_above_hull_meV_per_atom": 19}, "notes_on_the_results": {"notes": ["By their coarse meshes of k-points, the list's energies can be several meV off.", "The crystal's strongest bonds, judged by their lengths, formed chains before its relaxation, and now form a three-dimensional network.", "Spins are opposed in all of the Os–Os pairs at 6.00 Å and in none at 7.62 Å. The spins form alternating (001) layers, 2.7 Å apart.", "This is the lowest state found from five collinear starts. The list's distances and energies, per Os, are from rougher runs with fewer k-points, on the structure relaxed from parallel spins. With the full k-points, and relaxed only where that promised a gain, this state lies 18.0 meV per Os below parallel spins. Relaxing this order promised next to no gain, so its structure is the one to which the parallel start relaxed. The list leaves out the state without moments, which lies at +521.", "By the formula's charges, its Os has four 5d electrons, and in an octahedron spin–orbit coupling usually leaves such an ion with no moment (J = 0). So the real crystal may well have no moments on Os, and no order of them. In our tests K₂OsBr₆ and Ba₂YIrO₆ kept their moments even with the coupling, though both are really non-magnetic (Warzanowski et al., doi:10.1103/PhysRevB.108.125120, 2023; and Hammerath et al., arXiv:1707.06027, 2017)."]}}